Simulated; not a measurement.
{"molecule": "SnMe3(tBu)", "what": "How (tert-butyl)trimethyltin ionises, takes up an electron and breaks into ions, in the gas", "formula": "C7H18Sn", "ligands": {"Me": "methyl", "tBu": "tert-butyl"}, "about": "Each species is calculated as one molecule in vacuum, in its lowest form found. Molecules are chosen to fill series, and some have never been made.", "series": ["The ions of MMe3(tBu), in the gas", "The ions of Sn(tBu)X3, in the gas", "The ions of SnMe3X, in the gas", "The ions of SnMeₙ(tBu), in the gas", "Ions by the loss of Me from MMe3(tBu), in the gas", "Ions by the loss of X from Sn(tBu)X3, in the gas", "Ions by the loss of Me from SnMe3X, in the gas", "Ions by the loss of tBu from MMe3(tBu), in the gas", "Ions by the loss of tBu from Sn(tBu)X3, in the gas", "Ions by the loss of X from SnMe3X, in the gas", "Ions by the loss of tBu from SnMeₙ(tBu), in the gas"], "method": {"program": "PySCF 2.15.1, with density fitting. Our own code converges most of its orbitals, by direct minimisation, moves the atoms, and does some of its sums in a faster order.", "structures": "Relaxed in ωB97X-D3(BJ) and def2-TZVP (def2-SVP on C and H past 12 atoms), with core potentials beyond Kr, and with diffuse s and p functions for an anion. Differences of its forces gave the harmonic vibrations. Hirshfeld's charges and spins rest on spherical, spin-restricted Hartree–Fock atoms in their ground configurations, with fractional fillings.", "search": "A neutral's shapes, conformers and spins were searched with the learned potential OrbMol-v2, and then with DFT. Each ion was relaxed in its likely spins, first in def2-SVP, from the neutral's structure, from forms that the potential proposed and, with up to 8 atoms, from stretched and bent ones. It's the lowest form that any start reached, even if its bonds changed. Other isomers weren't searched for, and may lie lower.", "energies": "Differences of single points on those structures, with all electrons and scalar relativity (X2C), in x2c-TZVPPall with diffuse s, p and d functions (on H, x2c-TZVPall with a diffuse s). Each electronic state is the lowest found in ωB97X-D3(BJ), and the other methods start from it. Open shells are unrestricted, and so is a singlet where that was found to lower it. The main method is ωB97M-V, whose VV10 term is added after convergence, and B2GP-PLYP is a double hybrid. Each species has the spin that is lowest in ωB97M-V, unless all three other functionals put another lower. PBE0, and r²SCAN more so, tend to spread a hole or an extra electron too widely, which makes such ions too stable. An anion counts only if it holds its electron, in ωB97M-V and at its own structure, since the energy of one that doesn't depends on the basis.", "shared_terms": "Every method's value includes the same spin–orbit shift, from two-component X2C with Boettger's screening, in a split-valence basis, with 30% exact and 70% non-collinear Slater exchange, whose spin part is scaled where a transition metal's spin would otherwise change. In tests that scaling itself lowered a state by up to 0.14 eV (2% of an ionisation energy), and which states had it isn't recorded. The shift can also miss much of a degenerate level's lowering, which matters most in small radicals of heavy metals. Adiabatic values and thresholds are for 0 K, with the same unscaled zero-point energies. Vertical ones have none. An affinity is positive where the anion lies below the neutral.", "neutrals_whose_search_was_refined_in_PBE0-D3(BJ)_in_dft": ["SnMe3(tBu)", "CH3", "SnMe3", "tBu"]}, "checks_against_measurements": ["On 58 measured vertical ionisation energies of main-group molecules (all closed-shell, and mostly halides, hydrides and organics), ωB97M-V is off by a mean of 0.14 eV (1.3%), which passes the limit of 3% that was set beforehand, as do its trends. It had no case like this one, so this counts as unchecked.", "On 34 measured adiabatic ionisation energies of main-group molecules (mostly small hydrides, halides and alkyls, and none of Ga, In, Sn or Zn), ωB97M-V is off by a mean of 0.16 eV (1.6%), which passes the limit of 3% that was set beforehand, as do its trends. It had no case like this one, so this counts as unchecked.", "On 16 measured thresholds of dissociative ionisation (of halomethanes, three hydrides and three carbonyls), ωB97M-V is off by a mean of 0.25 eV (2.1%), which passes the limit of 3% that was set beforehand, as do its trends. It had no case like this one, so this counts as unchecked.", "Vertical affinities and the other thresholds have no check of their own."], "check_of_the_search": "120 of these molecules, of up to 25 atoms, were drawn at random and calculated again from other starts, with twice the search. Of 63 main-group ones, 59 kept their ionisation energies and adiabatic affinity within 0.05 eV (about 0.5% of an ionisation energy), and in 1 a value changed by over 0.2 eV or only one search found the ion. Of 57 with a transition metal, 54 kept their ionisation energies and adiabatic affinity within 0.05 eV (about 0.5% of an ionisation energy), and in none a value changed by over 0.2 eV or only one search found the ion.", "check_in_a_second_code": "Psi4 1.11 repeated ωB97M-V's single points for 56 small molecules drawn at random, from its own first guess and with no search for the electronic state. Of 99 adiabatic ionisation energies and affinities, 88 agree within 0.02 eV (about 0.2% of an ionisation energy, or 1% of an affinity), and 9 differ by over 0.1 eV. In 8 of those Psi4's total energies are the higher, as they would be if it stopped in a higher state. The median difference is 0.3 meV. ", "ionisation": {"vertical_ionisation_energy": {"eV": {"ωB97M-V": 8.51, "PBE0-D3(BJ)": 8.3, "r²SCAN-D4": 8.15, "B2GP-PLYP-D3(BJ)": 8.47}, "agreement": "They agree on its sign, and span 0.36 eV (4% of ωB97M-V's).", "of_which_eV": {"spin–orbit": -0.01}}, "adiabatic_ionisation_energy": {"eV": {"ωB97M-V": 7.58, "PBE0-D3(BJ)": 7.41, "r²SCAN-D4": 7.3, "B2GP-PLYP-D3(BJ)": 7.58}, "agreement": "They agree on its sign, and span 0.28 eV (4% of ωB97M-V's).", "of_which_eV": {"zero-point": -0.01, "spin–orbit": 0.0}}, "the_ion's_relaxation_from_the_neutral's_structure_in_ωB97M-V_eV": -0.93, "the_orbital_that_is_emptied_in_ωB97M-V": {"percent_on": {"C 2p": 59, "Sn 5p": 18, "H 1s": 18}, "rms_radius_Å": 2.1, "without_that_electron_it_is_a": "doublet"}}, "attachment": {"notes": ["At the neutral's structure, SnMe3(tBu)⁻ isn't bound in these calculations, so no vertical affinity is given.", "No form of SnMe3(tBu)⁻ was found that holds its electron and lies less than 1 eV above SnMe3(tBu), in ωB97X-D3(BJ) and without zero-point energy."]}, "breaking": {"a_threshold_is": "The least energy that an electron has to bring, for two parts at rest in their lowest forms. An ion can appear later than that, since no barrier or rate of breaking is calculated, and attachment happens only at the molecule's resonances, which aren't calculated either. A negative threshold means that the step gives out energy. To break a bond into neutrals or an ion pair, an electron usually has to excite the molecule first, which can take several eV more than the energy given. Only the breaks that are listed were calculated, and another, such as one within a ligand or the loss of H2 or HX, may need less.", "breaks": [{"parts": [{"species": "SnMe2(tBu)", "name": "(tert-butyl)dimethyltin", "spins": {"SnMe2(tBu)": "doublet", "SnMe2(tBu)⁺": "singlet", "SnMe2(tBu)⁻": "singlet"}, "in_ωB97M-V_eV": {"adiabatic ionisation energy": 6.17, "adiabatic electron affinity": 1.67}}, {"species": "CH3", "name": "methyl radical", "spins": {"CH3": "doublet", "CH3⁺": "singlet", "CH3⁻": "singlet"}, "in_ωB97M-V_eV": {"adiabatic ionisation energy": 9.74, "adiabatic electron affinity": 0.05}}], "thresholds": [{"bond dissociation energy at 0 K": "SnMe3(tBu) → SnMe2(tBu) + CH3", "eV": {"ωB97M-V": 2.98, "PBE0-D3(BJ)": 2.87, "r²SCAN-D4": 2.66, "B2GP-PLYP-D3(BJ)": 2.91}, "agreement": "They agree on its sign, and span 0.32 eV (11% of ωB97M-V's).", "of_which_eV": {"zero-point": -0.19, "spin–orbit": 0.0}}, {"dissociative ionisation": "e⁻ + SnMe3(tBu) → SnMe2(tBu)⁺ + CH3 + 2 e⁻", "eV": {"ωB97M-V": 9.15, "PBE0-D3(BJ)": 9.01, "r²SCAN-D4": 8.9, "B2GP-PLYP-D3(BJ)": 9.05}, "agreement": "They agree on its sign, and span 0.25 eV (3% of ωB97M-V's).", "of_which_eV": {"zero-point": -0.17, "spin–orbit": -0.01}, "dissociation_energy_of_SnMe3(tBu)⁺_into_these_in_ωB97M-V_eV": 1.58}, {"dissociative ionisation": "e⁻ + SnMe3(tBu) → SnMe2(tBu) + CH3⁺ + 2 e⁻", "eV": {"ωB97M-V": 12.72, "PBE0-D3(BJ)": 12.86, "r²SCAN-D4": 12.81, "B2GP-PLYP-D3(BJ)": 12.68}, "agreement": "They agree on its sign, and span 0.18 eV (1% of ωB97M-V's).", "of_which_eV": {"zero-point": -0.15, "spin–orbit": 0.0}, "dissociation_energy_of_SnMe3(tBu)⁺_into_these_in_ωB97M-V_eV": 5.14}, {"dissociative attachment": "e⁻ + SnMe3(tBu) → SnMe2(tBu)⁻ + CH3", "eV": {"ωB97M-V": 1.31, "PBE0-D3(BJ)": 1.3, "r²SCAN-D4": 1.05, "B2GP-PLYP-D3(BJ)": 1.24}, "agreement": "They agree on its sign, and span 0.26 eV (20% of ωB97M-V's).", "of_which_eV": {"zero-point": -0.26, "spin–orbit": 0.0}}, {"dissociative attachment": "e⁻ + SnMe3(tBu) → SnMe2(tBu) + CH3⁻", "eV": {"ωB97M-V": 2.93, "PBE0-D3(BJ)": 2.95, "r²SCAN-D4": 2.79, "B2GP-PLYP-D3(BJ)": 2.96}, "agreement": "They agree on its sign, and span 0.17 eV (6% of ωB97M-V's).", "of_which_eV": {"zero-point": -0.22, "spin–orbit": 0.0}}, {"ion pair": "e⁻ + SnMe3(tBu) → SnMe2(tBu)⁺ + CH3⁻ + e⁻", "eV": {"ωB97M-V": 9.1, "PBE0-D3(BJ)": 9.08, "r²SCAN-D4": 9.03, "B2GP-PLYP-D3(BJ)": 9.1}, "agreement": "They agree on its sign, and span 0.07 eV (1% of ωB97M-V's).", "of_which_eV": {"zero-point": -0.2, "spin–orbit": -0.01}}]}, {"parts": [{"species": "SnMe3", "name": "trimethyltin", "spins": {"SnMe3": "doublet", "SnMe3⁺": "singlet", "SnMe3⁻": "singlet"}, "in_ωB97M-V_eV": {"adiabatic ionisation energy": 6.3, "adiabatic electron affinity": 1.56}}, {"species": "tBu", "name": "tert-butyl radical", "spins": {"tBu": "doublet", "tBu⁺": "singlet", "tBu⁻": "singlet"}, "in_ωB97M-V_eV": {"adiabatic ionisation energy": 6.61, "adiabatic electron affinity": -0.14}}], "thresholds": [{"bond dissociation energy at 0 K": "SnMe3(tBu) → SnMe3 + tBu", "eV": {"ωB97M-V": 2.59, "PBE0-D3(BJ)": 2.41, "r²SCAN-D4": 2.22, "B2GP-PLYP-D3(BJ)": 2.61}, "agreement": "They agree on its sign, and span 0.39 eV (15% of ωB97M-V's).", "of_which_eV": {"zero-point": -0.14, "spin–orbit": 0.0}}, {"dissociative ionisation": "e⁻ + SnMe3(tBu) → SnMe3⁺ + tBu + 2 e⁻", "eV": {"ωB97M-V": 8.89, "PBE0-D3(BJ)": 8.71, "r²SCAN-D4": 8.62, "B2GP-PLYP-D3(BJ)": 8.9}, "agreement": "They agree on its sign, and span 0.28 eV (3% of ωB97M-V's).", "of_which_eV": {"zero-point": -0.12, "spin–orbit": 0.0}, "dissociation_energy_of_SnMe3(tBu)⁺_into_these_in_ωB97M-V_eV": 1.32}, {"dissociative ionisation": "e⁻ + SnMe3(tBu) → SnMe3 + tBu⁺ + 2 e⁻", "eV": {"ωB97M-V": 9.21, "PBE0-D3(BJ)": 9.16, "r²SCAN-D4": 9.0, "B2GP-PLYP-D3(BJ)": 9.32}, "agreement": "They agree on its sign, and span 0.32 eV (3% of ωB97M-V's).", "of_which_eV": {"zero-point": -0.13, "spin–orbit": 0.0}, "dissociation_energy_of_SnMe3(tBu)⁺_into_these_in_ωB97M-V_eV": 1.63}, {"dissociative attachment": "e⁻ + SnMe3(tBu) → SnMe3⁻ + tBu", "eV": {"ωB97M-V": 1.03, "PBE0-D3(BJ)": 0.94, "r²SCAN-D4": 0.71, "B2GP-PLYP-D3(BJ)": 1.05}, "agreement": "They agree on its sign, and span 0.34 eV (33% of ωB97M-V's).", "of_which_eV": {"zero-point": -0.21, "spin–orbit": 0.01}}, {"dissociative attachment": "e⁻ + SnMe3(tBu) → SnMe3 + tBu⁻", "eV": {"ωB97M-V": 2.73, "PBE0-D3(BJ)": 2.66, "r²SCAN-D4": 2.45, "B2GP-PLYP-D3(BJ)": 2.75}, "agreement": "They agree on its sign, and span 0.30 eV (11% of ωB97M-V's).", "of_which_eV": {"zero-point": -0.21, "spin–orbit": 0.0}}, {"ion pair": "e⁻ + SnMe3(tBu) → SnMe3⁻ + tBu⁺ + e⁻", "eV": {"ωB97M-V": 7.65, "PBE0-D3(BJ)": 7.69, "r²SCAN-D4": 7.49, "B2GP-PLYP-D3(BJ)": 7.76}, "agreement": "They agree on its sign, and span 0.27 eV (4% of ωB97M-V's).", "of_which_eV": {"zero-point": -0.21, "spin–orbit": 0.01}}]}], "notes": ["In ωB97M-V the lowest dissociative ionisation here is e⁻ + SnMe3(tBu) → SnMe3⁺ + tBu + 2 e⁻, at 8.89 eV. It's the lowest in the other methods too.", "In ωB97M-V the lowest dissociative attachment here is e⁻ + SnMe3(tBu) → SnMe3⁻ + tBu, at 1.03 eV. It's the lowest in the other methods too."]}, "structures": [{"species": "SnMe3(tBu)", "spin": "singlet", "in_ωB97X-D3(BJ)": {"parts": [{"part": "Sn", "count": 1, "Hirshfeld_charge_e": 0.49}, {"part": "Me", "count": 3, "distances_Å": {"Sn–C": 2.137}, "Hirshfeld_charge_e": -0.13}, {"part": "tBu", "count": 1, "distances_Å": {"Sn–C": 2.154}, "Hirshfeld_charge_e": -0.1}], "angles_degrees": {"C–Sn–C": [109, 110]}, "zero_point_energy_eV": 6.255, "atoms_Å": "Sn 0.000 0.000 0.000; C 0.739 -1.343 -1.489; H -0.008 -1.492 -2.284; H 1.656 -0.945 -1.949; H 0.973 -2.323 -1.048; C -0.593 1.836 -0.920; H 0.240 2.267 -1.496; H -0.903 2.569 -0.161; H -1.436 1.672 -1.608; C 1.529 0.383 1.443; H 1.144 1.008 2.263; H 2.377 0.909 0.979; H 1.903 -0.559 1.874; C -1.233 -2.124 1.757; C -1.700 -0.888 0.980; C -2.309 0.139 1.941; C -2.728 -1.291 -0.082; H -0.489 -1.864 2.529; H -0.775 -2.876 1.091; H -2.084 -2.612 2.269; H -3.183 -0.287 2.470; H -1.585 0.459 2.709; H -2.654 1.041 1.409; H -3.072 -0.422 -0.668; H -2.316 -2.030 -0.789; H -3.621 -1.745 0.388"}}, {"species": "SnMe3(tBu)⁺", "spin": "doublet", "⟨S²⟩_in_ωB97M-V": 0.75, "starts_relaxed": {"by the learned potential": 24, "by DFT": 2}, "in_ωB97X-D3(BJ)": {"parts": [{"part": "Sn", "count": 1, "Hirshfeld_charge_e": 0.63, "Hirshfeld_spin": 0.18}, {"part": "Me", "count": 3, "distances_Å": {"Sn–C": 2.109}, "Hirshfeld_charge_e": -0.01, "Hirshfeld_spin": 0.03}, {"part": "tBu", "count": 1, "distances_Å": {"Sn–C": 2.493}, "Hirshfeld_charge_e": 0.41, "Hirshfeld_spin": 0.74}], "angles_degrees": {"C–Sn–C": [100, 117]}, "zero_point_energy_eV": 6.247, "atoms_Å": "Sn 0.000 0.000 0.000; C -1.614 1.125 -0.758; H -2.045 1.769 0.021; H -1.229 1.763 -1.568; H -2.392 0.472 -1.176; C 0.945 -1.337 -1.329; H 1.470 -2.133 -0.785; H 0.219 -1.775 -2.027; H 1.689 -0.767 -1.907; C 1.215 0.925 1.455; H 1.681 1.808 0.991; H 0.619 1.263 2.313; H 2.008 0.246 1.794; C -0.092 -2.235 2.189; C -1.238 -1.620 1.435; C -2.125 -0.675 2.196; C -1.890 -2.466 0.377; H -0.507 -3.038 2.832; H 0.413 -1.521 2.855; H 0.645 -2.717 1.529; H -1.559 0.071 2.774; H -2.696 -1.274 2.934; H -2.862 -0.172 1.554; H -2.547 -1.886 -0.289; H -2.538 -3.203 0.892; H -1.165 -3.038 -0.218"}}], "run_times": ["ωB97X-D3(BJ) relaxations of a neutral species, with its vibrations, and its single points in four functionals and with spin–orbit coupling, and its ions at that structure, its Hartree–Fock orbitals and its dipole in small fields, in PySCF, 2 runs (22 to 26 atoms): 1,147 to 1,240 s each on 8 vCPUs (AMD EPYC, Intel Xeon).", "search over the ions' shapes, conformers and spins, with the learned potential OrbMol-v2, 5 runs (4 to 26 atoms): 24 to 170 s each on 4 vCPUs (AMD EPYC).", "ωB97X-D3(BJ) relaxations of a cation, with its vibrations, and its single points in four functionals and with spin–orbit coupling, in PySCF, 2 runs (22 to 26 atoms): 858 to 1,194 s each on 8 vCPUs (AMD EPYC, Intel Xeon).", "ωB97X-D3(BJ) relaxations of an anion, in PySCF (26 atoms): 728 s on 8 vCPUs (AMD EPYC).", "search over shapes, conformers and spins, with the learned potential OrbMol-v2 (22 atoms): 33 s on 4 vCPUs (AMD EPYC).", "ωB97X-D3(BJ) relaxations of an anion, with its vibrations, and its single points in four functionals and with spin–orbit coupling, in PySCF (22 atoms): 1,110 s on 8 vCPUs (AMD EPYC).", "ωB97X-D3(BJ) relaxations of a neutral species, with its vibrations, and its single points in four functionals and with spin–orbit coupling, and its ions at that structure, its Hartree–Fock orbitals and its dipole in small fields, in PySCF, 3 runs (4 to 13 atoms): 35 to 539 s each on 4 vCPUs (AMD EPYC).", "ωB97X-D3(BJ) relaxations of a cation, with its vibrations, and its single points in four functionals and with spin–orbit coupling, in PySCF, 3 runs (4 to 13 atoms): 17 to 286 s each on 4 vCPUs (AMD EPYC).", "ωB97X-D3(BJ) relaxations of an anion, with its vibrations, and its single points in four functionals and with spin–orbit coupling, in PySCF, 3 runs (4 to 13 atoms): 29 to 330 s each on 4 vCPUs (AMD EPYC)."]}